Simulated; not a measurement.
{"formula": "Fe3PtN", "space_group": "Pm-3m", "property": "phonon spectrum", "method": {"name": "harmonic phonons by finite displacements in r²SCAN", "program": "The DFT code for the forces and phonopy 4.13 for the interpolation, with our own scripts for the force constants and sums", "known_error": "In our tests on crystals that r²SCAN makes magnetic metals, the highest optical frequency at Γ, without any longitudinal shift, was typically 4% from the measured one and at worst 19% (12 crystals), but it gave a stable ferromagnet (hcp Co) a large imaginary mode in two programs."}, "notes": ["The force constants are from frozen waves at 5 distinct wavevectors, on a superlattice that is at least 10 Å across.", "The electrons are smeared by 0.15 eV, which weakens any anomaly that comes from the Fermi surface.", "The sums over the modes are given whether or not the crystal survives to each temperature, and leave out anharmonicity, thermal expansion, the electrons' part and the spins' part.", "The k-points can move a metal's low modes far: in our tests a denser mesh raised one by half in one metal, and made a large imaginary one real in another.", "An instability that the Fermi surface causes between the calculated wavevectors could be missed, as could a weak one to a uniform strain.", "The Debye temperature is that of a Debye spectrum with the same mean frequency, and can lie far from the usual one, which rests on the sound waves.", "The dispersion's lines are in the reciprocal axes of the conventional cell, and run from Γ up to the wave that doubles the primitive cell. A point with * is interpolated, which is least sure for the lowest branches, and can make a real mode imaginary.", "The values leave out spin–orbit coupling.", "The remaining notes are on the crystal's structure and ground state.", "r²SCAN can give a metal moments that are too large, or that the real one lacks, and can choose the wrong order."], "structure": {"cell": {"a": 3.847}, "sites": [["Fe", "3c", 0, 0.5, 0.5], ["Pt", "1a", 0, 0, 0], ["N", "1b", 0.5, 0.5, 0.5]], "relaxed_in": "r²SCAN", "starting_structure": "a calculated one from the Materials Project"}, "values": {"has_imaginary_modes": false, "highest_frequency_cm-1": 673, "optical_frequencies_at_gamma_cm-1": [146, 146, 146, 164, 164, 164, 251, 251, 251, 673, 673, 673], "frequencies_at_zone_boundary_cm-1": {"M": [43, 43, 82, 106, 110, 110, 142, 170, 170, 256, 266, 327, 510, 510, 649], "X": [80, 80, 84, 84, 91, 148, 148, 165, 196, 210, 210, 297, 497, 668, 668], "R": [102, 102, 102, 120, 120, 120, 252, 252, 252, 264, 264, 389, 519, 519, 519]}, "dispersion_cm-1": {"(ζ, 0, 0)": {"ζ = 0": [0, 0, 0, 146, 146, 146, 164, 164, 164, 251, 251, 251, 673, 673, 673], "ζ = 1/8*": [13, 13, 52, 142, 142, 153, 163, 163, 165, 245, 245, 253, 652, 673, 673], "ζ = 1/4*": [28, 28, 81, 133, 133, 159, 159, 165, 173, 229, 229, 261, 597, 671, 671], "ζ = 3/8*": [50, 50, 89, 113, 113, 152, 152, 165, 191, 215, 215, 281, 531, 669, 669], "ζ = 1/2": [80, 80, 84, 84, 91, 148, 148, 165, 196, 210, 210, 297, 497, 668, 668]}, "(ζ, ζ, 0)": {"ζ = 0": [0, 0, 0, 146, 146, 146, 164, 164, 164, 251, 251, 251, 673, 673, 673], "ζ = 1/8*": [18, 36, 67, 139, 146, 152, 156, 162, 173, 238, 240, 255, 650, 654, 672], "ζ = 1/4*": [33, 54, 95, 124, 133, 151, 163, 173, 195, 203, 231, 272, 594, 604, 666], "ζ = 3/8*": [50, 53, 72, 109, 126, 132, 154, 170, 176, 239, 248, 303, 536, 542, 655], "ζ = 1/2": [43, 43, 82, 106, 110, 110, 142, 170, 170, 256, 266, 327, 510, 510, 649]}, "(ζ, ζ, ζ)": {"ζ = 0": [0, 0, 0, 146, 146, 146, 164, 164, 164, 251, 251, 251, 673, 673, 673], "ζ = 1/8*": [40, 40, 78, 140, 147, 151, 151, 170, 170, 235, 235, 258, 649, 649, 656], "ζ = 1/4": [74, 74, 99, 112, 151, 151, 177, 177, 179, 230, 230, 290, 593, 593, 609], "ζ = 3/8*": [96, 96, 99, 108, 126, 126, 229, 229, 232, 248, 248, 351, 539, 539, 551], "ζ = 1/2": [102, 102, 102, 120, 120, 120, 252, 252, 252, 264, 264, 389, 519, 519, 519]}}, "density_of_states": {"bin_width_cm-1": 40, "percent_of_modes": [1, 10, 16, 17, 13, 12, 6, 4, 1, 0, 0, 0, 3, 4, 3, 4, 6]}, "mean_frequency_cm-1": 246, "mean_frequency_by_element_cm-1": {"Fe": 197, "Pt": 96, "N": 541}, "debye_temperature_of_the_mean_frequency_K": 472, "widest_gap_cm-1": 108, "branch_groups": [{"branches": 12, "range_cm-1": [0, 389], "kinetic_energy_percent": {"Fe": 72, "Pt": 25}}, {"branches": 3, "range_cm-1": [497, 673], "kinetic_energy_percent": {"N": 88, "Fe": 12}}], "zero_point_energy_meV_per_atom": 45.7, "vibrational_free_energy_meV_per_atom": {"50 K": 45, "100 K": 42, "200 K": 25, "298 K": -1, "600 K": -120, "1000 K": -336}, "vibrational_entropy_J_per_K_mol_atoms": {"50 K": 3.3, "100 K": 10.0, "200 K": 21.3, "298 K": 29.4, "600 K": 45.4, "1000 K": 57.8}, "isochoric_heat_capacity_J_per_K_mol_atoms": {"50 K": 6.3, "100 K": 13.2, "200 K": 19.0, "298 K": 21.5, "600 K": 23.9, "1000 K": 24.5}, "isochoric_specific_heat_at_298_K_J_per_g_K": 0.285, "mean_on_site_force_constant_N_per_m": {"Fe": 167, "Pt": 124, "N": 259}, "rms_displacement_along_one_axis_at_298_K_Å": {"Fe": 0.094, "Pt": 0.085, "N": 0.09}, "rms_displacement_along_one_axis_at_0_K_Å": {"Fe": 0.045, "Pt": 0.033, "N": 0.054}}, "ground_state": {"method": "r²SCAN", "program": "dft", "energy_above_hull_meV_per_atom": 0, "magnetic_order": "ferromagnetic"}, "notes_on_the_results": {"notes": ["The zone's boundary is listed only where a wave doubles the cell. The softest mode there has 72% of its kinetic energy on Pt and 28% on Fe. Fe moves furthest.", "The forces are those of its calculated ferromagnetic order at 0 K."]}, "run_times": {"this_property": ["r²SCAN single point (5 atoms, 2,000 k-points, spin-polarised): 8 s on 4 vCPUs (AMD EPYC).", "r²SCAN single point, 11 runs (spin-polarised): from 24 s (5 atoms, 2,000 k-points) to 2.9 min (20 atoms, 500 k-points) on 16 vCPUs, summing to 15 min.", "phonopy, phonon spectrum and thermal properties from given force constants (5 atoms): 1 s on 4 vCPUs (AMD EPYC).", "phonopy, phonon density of states from given force constants (5 atoms): 1 s on 4 vCPUs (AMD EPYC).", "phonopy, phonon dispersion from given force constants (5 atoms): 1 s on 4 vCPUs (AMD EPYC).", "Together these used 4.1 vCPU-hours."]}}